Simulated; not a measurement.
{"formula": "CaHfV2O8", "space_group": "I-4m2", "property": "elastic stiffness", "method": {"name": "r²SCAN, from the stresses under strains of about 1% with the atoms relaxed, at 0 K", "program": "dft", "known_error": "In our tests of r²SCAN on semiconductors and insulators without moments, the bulk modulus was typically 6% from the measured one (167 crystals), and the shear modulus 4%, mostly too high (57)."}, "notes": ["The constants are the independent ones, in Voigt's notation, with x along a and y in the plane of a and b.", "The first three moduli are a polycrystal's, as Hill's means of Reuss's and Voigt's bounds, and they give the sound speeds and the Debye temperature. The hydrostatic bulk modulus is a single crystal's, in the limit of zero pressure. The minimum conductivity is Cahill's estimate of what vibrations alone would carry in the same solid fully disordered, at high temperature, and isn't the crystal's.", "An elastically stable crystal can still have unstable vibrations.", "The values leave out spin–orbit coupling.", "The remaining notes are on the crystal's structure and ground state.", "In our tests on thirteen oxides of pentavalent V, the gap in r²SCAN was from 13% narrower than the measured one to 30% wider, and more often wider."], "caution": "Some of these results are doubtful; see the notes after them.", "values": {"bulk_modulus_GPa": 152, "shear_modulus_GPa": 58.9, "young_modulus_GPa": 157, "poisson_ratio": 0.33, "elastically_stable": true, "elastic_constants_GPa": {"C11": 273, "C12": 55.8, "C13": 94.0, "C33": 357, "C44": 49.4, "C66": 23.7}, "density_g_per_cm3": 4.98, "hydrostatic_bulk_modulus_GPa": 150, "bulk_modulus_bounds_GPa": [150, 155], "shear_modulus_bounds_GPa": [49.4, 68.5], "universal_anisotropy_index": 2.0, "bulk_over_shear_modulus": 2.58, "young_moduli_along_x_y_z_GPa": [245, 245, 303], "linear_compressibilities_along_x_y_z_per_TPa": [2.63, 2.63, 1.42], "longitudinal_sound_speed_km_per_s": 6.81, "transverse_sound_speed_km_per_s": 3.44, "mean_sound_speed_km_per_s": 3.86, "debye_temperature_K": 495, "minimum_lattice_thermal_conductivity_W_per_m_K": 1.4}, "structure": {"cell": {"a": 6.985, "c": 6.128}, "sites": [["Ca", "2a", 0, 0, 0], ["Hf", "2c", 0, 0.5, 0.25], ["V", "2b", 0, 0, 0.5], ["V", "2d", 0, 0.5, 0.75], ["O", "8i", 0.1978, 0, 0.6646], ["O", "8i", 0.3219, 0, 0.06]], "relaxed_in": "r²SCAN", "starting_structure": "a calculated one from the Alexandria database"}, "ground_state": {"method": "r²SCAN", "program": "dft", "energy_above_hull_meV_per_atom": 5, "magnetic_order": "none"}, "notes_on_the_results": {"notes": ["The crystal is so anisotropic that its polycrystal's shear modulus, and what follows from that, is only a rough guide."]}, "run_times": {"this_property": ["r²SCAN relaxation in a fixed cell for the elastic constants, 2 runs (12 atoms, 5×5×5 k-mesh): 15 s (6 steps) and 16 s (5 steps) on 16 vCPUs (AMD EPYC).", "r²SCAN relaxation in a fixed cell for the elastic constants, 2 runs (12 atoms, 5×5×5 k-mesh, 4 steps): 32 to 34 s each on 4 vCPUs (AMD EPYC).", "Together these used 13 vCPU-minutes."]}}